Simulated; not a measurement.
{"formula": "MgSi", "space_group": "Cmcm", "property": "plasma frequency and Fermi velocity", "method": {"name": "r²SCAN", "program": "The DFT code and BoltzTraP2 26.3.1", "known_error": "In our tests on 28 metals, its plasma frequencies missed the measured ones by 13% in the median and were mostly too high, most of all in the magnets Fe and FeSn, at 1.7 and 2.6 times the measured."}, "notes": ["BoltzTraP2 interpolated the bands from 1141 irreducible k-points. The sums over the Fermi surface are at 300 K, without spin–orbit coupling. The plasma frequency is Drude's, unscreened. All electrons are taken to have one mean free path λ, which isn't calculated. Correlations that make electrons heavier are left out."], "caution": "The crystal's structure or ground state is in some doubt; see the notes after the results.", "values": {"plasma_frequency_eV": 5.82, "rms_fermi_velocity_1e5_m_per_s": 8.79, "resistivity_times_mean_free_path_1e-16_ohm_m2": 13.2, "lowest_plasma_frequency_eV": 5.1, "highest_plasma_frequency_eV": 6.46, "resistivity_times_mean_free_path_along_best_axis_1e-16_ohm_m2": 10.6, "resistivity_times_mean_free_path_along_worst_axis_1e-16_ohm_m2": 17.6}, "structure": {"cell": {"a": 4.087, "b": 9.963, "c": 3.648}, "sites": [["Mg", "4c", 0, 0.1469, 0.25], ["Si", "4c", 0, 0.4226, 0.25]], "relaxed_in": "r²SCAN", "starting_structure": "a calculated one from the Open Quantum Materials Database"}, "ground_state": {"method": "r²SCAN", "program": "dft", "energy_above_hull_meV_per_atom": 144, "magnetic_order": "none"}, "notes_on_the_results": {"notes": ["The plasma frequency is 6.46 eV along c, 5.81 along a and 5.10 along b, with a root mean square of 5.82. On their own k-mesh, these sums have 0.31 states per eV and atom at the Fermi level.", "The resistivity times λ is 10.6 × 10⁻¹⁶ Ω m² along c, 13.2 along a and 17.6 along b, with a harmonic mean of 13.2.", "The remaining notes are on the crystal's structure and ground state.", "Another structure of this formula, one built by analogy with a form of SrSi, in space group Pnma, lies 28 meV per atom below the crystal."]}, "run_times": {"this_property": ["r²SCAN single point with band energies, 4 runs (4 atoms, 576 k-points): from 12 s (bands at 440 k-points) to 15 s (bands at 320 k-points) on 4 vCPUs (Intel Xeon), summing to 55 s.", "r²SCAN single point with band energies (4 atoms, 576 k-points, bands at 1,141 k-points): 8 s on 16 vCPUs (Intel Xeon).", "BoltzTraP2, band interpolation and Boltzmann transport, 3 runs (4 atoms): from 8 s (3 bands, 180 irreducible k-points) to 13 s (4 bands, 440 irreducible k-points) on 4 vCPUs, summing to 33 s.", "Together these used 8.0 vCPU-minutes."]}}